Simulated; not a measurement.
{"formula": "Sr2NH", "space_group": "R-3m", "property": "large polarons", "method": {"name": "r²SCAN, by Fröhlich's model and Feynman's solution of it, from the band masses, the Born charges and the vibrations at Γ", "program": "dft", "known_error": "In our tests on six simple semiconductors and halides, the electrons' coupling lay within 20% of the value that follows from measurements in five (listed by Devreese, arXiv:cond-mat/0004497) and was half of it in CuCl (whose measured phonon we took from memory), and holes, edges of d or f bands and compounds of Pb, Bi or Po weren't tested."}, "notes": ["Masses are in electron masses, at the polar phonons' energy from each band edge, and α is the Fröhlich coupling. The model leaves out short-range forces, which can trap a carrier whatever its α.", "Here k is in the reciprocal vectors of the cell that is given.", "The remaining notes are on the crystal's structure and ground state.", "The gap in r²SCAN is typically 20 to 30% too narrow, by our tests."], "caution": "Some of these results are doubtful; see the notes after them.", "values": {"electron_frohlich_coupling": 1.68, "electron_polaron_binding_meV": 125, "electron_polaron_mass_m_e": 0.97, "hole_frohlich_coupling": null, "hole_polaron_binding_meV": null, "hole_polaron_mass_m_e": null, "mean_longitudinal_polar_phonon_meV": 73}, "structure": {"cell": {"a": 3.806, "c": 18.932}, "sites": [["Sr", "6c", 0, 0, 0.2615], ["N", "3a", 0, 0, 0], ["H", "3b", 0, 0, 0.5]], "relaxed_in": "r²SCAN", "starting_structure": "a calculated one from the Materials Project"}, "ground_state": {"method": "r²SCAN", "program": "dft", "energy_above_hull_meV_per_atom": 0, "magnetic_order": "none"}, "notes_on_the_results": {"notes": ["ε∞ is 5.04 and ε₀ is 18.3, and 1/ε∞ − 1/ε₀, as a mean over directions, is 0.142. The longitudinal polar modes that screen most lie between 49 and 101 meV.", "Electrons, at the zone-boundary point k = (0.5, 0, 0.5): the conductivity mass is 0.69, and α uses ⟨√m⟩² = 0.73. Summed over the polar modes, α is 1.68, and with a mean phonon of 73 meV the length √(ħ/2mω) is 8.4 Å. The polaron is bound by 125 meV, and its mass is 0.97.", "Holes, at a point near k = (0.22, 0.22, 1.5): the conductivity mass is 7.7, and α uses ⟨√m⟩² = 8.7. Summed over the polar modes, α is 5.77, and with a mean phonon of 73 meV the length √(ħ/2mω) is 2.5 Å. The polaron is bound by 469 meV, and its mass is 75. With the band's anisotropy, the coupling is taken to add to the polaron's mass as α = 6.50 would in a round band. By direction and band, the masses run from about 4.6 to 16 or more, so one mass stands for them only roughly. The polaron's binding and mass are unsure, since so strongly coupled a carrier may well trap itself and hop, which a large polaron's model doesn't describe. None of these numbers for the holes counts as a value, since in r²SCAN another valley at the zone-boundary point k = (0.5, 0, 0.5), or a flat stretch of the band, lies within 0.05 eV of their edge, and the model leaves that out."]}, "run_times": {"this_property": ["r²SCAN DFPT Γ-point phonons, permittivity and Born charges with their ground state (4 atoms, 196 k-points, further k-points of its own for the field's response): 33 s on 4 vCPUs (Intel Xeon).", "r²SCAN single point with band energies, 4 runs (4 atoms, 108 k-points): from 4 s (bands at 5 k-points) to 8 s (bands at 197 k-points) on 4 vCPUs (Intel Xeon), summing to 24 s.", "Together these used 3.8 vCPU-minutes."]}}